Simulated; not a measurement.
{"series": "Core levels of the fluorocarbons, as free molecules", "what_changes": "the carbon frame", "about": "These values are gathered from the members' own records, and the series may have further members that aren't given here. A pair of members is compared in the methods that have both. The methods disagree on it if two put it in opposite orders, each by more than any stated margin, and it's otherwise too close to tell if one is within that margin. Signs are counted likewise. A percentage is null where the mean size is within the margin. Agreement between methods doesn't show that they're right.", "quantities": [{"quantity": "C 1s binding energy from the vacuum level, in eV", "methods_and_checks": ["Plane-wave PAW DFT in VASP 6.6.1, as the difference of total energies with and without a core hole, corrected on a surface for the hole's periodic images. Each functional takes the same structure, which r²SCAN+rVV10 in our DFT code relaxed, mostly from a learned potential's proposal. Each element's binding energies are tied to one measured line, so the functionals' agreement on their size shows little, and it's their changes between members that test them. The runs have a frozen core, and on our test molecules r²SCAN's 2p shifts of Al, Si, P and S were on average 6 to 7% larger than all-electron PySCF's, by up to 0.6 eV, and some metals' were off by as large a share or more. A small shift whose initial- and final-state parts nearly cancel can be off by a larger one. A member with unlike atoms of an element gives the sort that its note names. Unless the quantity names an element, that atom can be of another element from one member to the next, as the one that binds comes first. Outside metals each face has its own zero, its vacuum level, so a change of binding energy between faces includes that of their potentials, and spectra wouldn't show it as it stands. Members can differ in their site and coverage, and their own records have the known errors."], "members": [{"member": "CF4", "note": "1s of C bonded to 4 F", "HSE06": 301.98, "RPBE": 301.22, "PBEsol": 301.4}, {"member": "C2F4", "note": "1s of C bonded to 2 F and C", "HSE06": 296.51, "RPBE": 296.01, "PBEsol": 296.25}, {"member": "C2F6", "note": "1s of C bonded to 3 F and C", "HSE06": 299.91, "RPBE": 299.22, "PBEsol": 299.43}, {"member": "C4F6", "note": "1s of C bonded to 2 F and C", "HSE06": 296.27, "RPBE": 295.71, "PBEsol": 295.97}, {"member": "C4F8", "note": "1s of C bonded to 2 F and 2 C", "HSE06": 297.34, "RPBE": 296.74, "PBEsol": 296.98}]}, {"quantity": "F 1s binding energy from the vacuum level, in eV", "methods_and_checks": ["Plane-wave PAW DFT in VASP 6.6.1, as the difference of total energies with and without a core hole, corrected on a surface for the hole's periodic images. Each functional takes the same structure, which r²SCAN+rVV10 in our DFT code relaxed, mostly from a learned potential's proposal. Each element's binding energies are tied to one measured line, so the functionals' agreement on their size shows little, and it's their changes between members that test them. The runs have a frozen core, and on our test molecules r²SCAN's 2p shifts of Al, Si, P and S were on average 6 to 7% larger than all-electron PySCF's, by up to 0.6 eV, and some metals' were off by as large a share or more. A small shift whose initial- and final-state parts nearly cancel can be off by a larger one. A member with unlike atoms of an element gives the sort that its note names. Unless the quantity names an element, that atom can be of another element from one member to the next, as the one that binds comes first. Outside metals each face has its own zero, its vacuum level, so a change of binding energy between faces includes that of their potentials, and spectra wouldn't show it as it stands. Members can differ in their site and coverage, and their own records have the known errors."], "members": [{"member": "CF4", "note": "1s of F bonded to C", "r²SCAN": 695.39, "HSE06": 695.42, "RPBE": 695.15, "PBEsol": 695.33}, {"member": "C2F4", "note": "1s of F bonded to C", "r²SCAN": 694.88, "HSE06": 694.91, "RPBE": 694.69, "PBEsol": 694.87}, {"member": "C2F6", "note": "1s of F bonded to C", "r²SCAN": 695.13, "HSE06": 695.15, "RPBE": 694.88, "PBEsol": 695.07}, {"member": "C4F6", "note": "1s of F bonded to C; only 4 of the 6 such atoms", "r²SCAN": 694.76, "HSE06": 694.82, "RPBE": 694.55, "PBEsol": 694.74}, {"member": "C4F8", "note": "1s of F bonded to C", "r²SCAN": 694.72, "HSE06": 694.76, "RPBE": 694.49, "PBEsol": 694.68}], "agreement": {"margin": 0.1, "all methods": {"on_each_member's_sign": {"agree": 5, "disagree": 0}, "on_each_pair's_order": {"agree": 8, "disagree": 0, "too_close_to_tell": 2}}, "HSE06 against r²SCAN": {"on_each_member's_sign": {"agree": 5, "disagree": 0}, "on_each_pair's_order": {"agree": 8, "disagree": 0, "too_close_to_tell": 2}, "mean_difference": 0.036, "mean_absolute_difference_as_percent_of_the_mean_size": 0.0, "mean_absolute_difference_in_changes_between_members_as_percent_of_their_mean_size": 5.3}, "RPBE against r²SCAN": {"on_each_member's_sign": {"agree": 5, "disagree": 0}, "on_each_pair's_order": {"agree": 9, "disagree": 0, "too_close_to_tell": 1}, "mean_difference": -0.224, "mean_absolute_difference_as_percent_of_the_mean_size": 0.0, "mean_absolute_difference_in_changes_between_members_as_percent_of_their_mean_size": 8.8}, "PBEsol against r²SCAN": {"on_each_member's_sign": {"agree": 5, "disagree": 0}, "on_each_pair's_order": {"agree": 9, "disagree": 0, "too_close_to_tell": 1}, "mean_difference": -0.038, "mean_absolute_difference_as_percent_of_the_mean_size": 0.0, "mean_absolute_difference_in_changes_between_members_as_percent_of_their_mean_size": 8.2}}}]}